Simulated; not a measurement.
{"formula": "LaNi2Ga4", "space_group": "Pnma", "property": "orbital make-up of the electronic states", "method": {"name": "r²SCAN, with Löwdin's projections of the states", "program": "our DFT code", "known_error": "In our tests on 61 crystals, our DFT code and VASP agreed within 0.05 eV on a centre and 1 point on a share nine times in ten, but another choice of orbitals often changes a share by 10 to 60% of itself, and typically moves a centre by 0.1 eV, or by 0.3 for an early metal's d and 0.7 for a metal's p."}, "notes": ["Our DFT code projects the states on free atoms' orbitals, made orthogonal by Löwdin's method, and our own script averages over energy, so counts and shares are approximate.", "A shell's centre is the mean energy of the middle 80% of its filled states, over all its element's atoms, and its marks are the means around their 10% and 90% points. Its count includes its share of the bonds, so a formally empty shell has one too.", "Energies are from the Fermi level, and states are counted down to −12 eV, or −17 for La 5d, Ga 4s and Ga 4p. A shell may have gaps between its marks, so its centre is a mean and needn't be a level. Weight in a distant band can pull a mark far out, and the centre too.", "Densities of states are of both spins, and are converged to about 5%, except beside narrow peaks and in dips. Those at the Fermi level are averaged over about 0.1 eV, so beside a steep edge they take in its tail.", "The rest of the states lies in shells that aren't named, such as most elements' outer s, or in no orbital, as between the atoms. Most metals' empty p shells aren't projected on, so their neighbours' counts and shares take in part of that weight.", "The d shell of La is wide enough to take in part of the neighbours' states, so its weight in the filled states and at the Fermi level can be too high.", "The f shell of La is empty in the free atom, so its count is mixed in from other states, and its weight in the filled states and at the Fermi level depends much on the projection."], "values": {"filled_shells": {"La 5d": {"electrons_per_atom": 2.2, "centre_eV": -2.4, "lower_mark_eV": -6.8, "upper_mark_eV": -0.4}, "La 4f": {"electrons_per_atom": 0.2, "centre_eV": -1.59, "lower_mark_eV": -4.6, "upper_mark_eV": -0.2}, "Ni 3d": {"electrons_per_atom": 8.9, "centre_eV": -2.02, "lower_mark_eV": -3.3, "upper_mark_eV": -1.1}, "Ga 4s": {"electrons_per_atom": 1.1, "centre_eV": -6.58, "lower_mark_eV": -9.9, "upper_mark_eV": -2.6}, "Ga 4p": {"electrons_per_atom": 2.2, "centre_eV": -3.5, "lower_mark_eV": -8.3, "upper_mark_eV": -0.7}}, "states_at_the_fermi_level_per_eV_per_atom": 0.36, "mean_states_per_eV_per_atom_in_ranges_from_the_fermi_level": {"−1.5 to 0 eV": 0.66, "−0.3 to 0 eV": 0.42, "0 to 0.3 eV": 0.35, "0 to 1.5 eV": 0.32}, "shares_at_the_fermi_level_percent": {"Ga 4p": 38, "Ni 3d": 30, "La 5d": 19, "Ga 4s": 5, "La 4f": 3, "the rest": 5}, "states_at_the_fermi_level_per_eV_per_atom_of_its_element": {"La 5d": 0.49, "La 4f": 0.079, "Ni 3d": 0.38, "Ga 4s": 0.03, "Ga 4p": 0.24}}, "structure": {"cell": {"a": 16.839, "b": 4.061, "c": 6.913}, "sites": [["La", "4c", 0.119, 0.25, 0.0194], ["Ni", "4c", 0.2352, 0.25, 0.5511], ["Ni", "4c", 0.4654, 0.25, 0.8556], ["Ga", "4c", 0.097, 0.25, 0.5057], ["Ga", "4c", 0.2956, 0.25, 0.2354], ["Ga", "4c", 0.3125, 0.25, 0.8497], ["Ga", "4c", 0.4625, 0.25, 0.2264]], "relaxed_in": "r²SCAN", "starting_structure": "a calculated one from the Alexandria database"}, "ground_state": {"method": "r²SCAN", "program": "our DFT code", "energy_above_hull_meV_per_atom": 18, "magnetic_order": "none"}, "notes_on_the_results": {"notes": ["Within 1.5 eV of the Fermi level the density of states, per eV and atom and averaged over about 0.1 eV, is highest (1.47) at the lower end of that range. Within 1.5 eV of the Fermi level it is lowest (0.19) at +1.10 eV."]}, "run_times": {"this_property": ["Our DFT code, r²SCAN single point with density of states (28 atoms, 135 k-points, 640-point k-mesh for the density of states): 9.0 min on 16 vCPUs (Intel Xeon)."]}}